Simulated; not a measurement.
{"material": "amorphous Ge₂₂Sb₁₈Se₆₀", "nominal_atomic_percent": {"Ge": 22.0, "Sb": 18.0, "Se": 60.0}, "how_its_cells_were_made": "A learned potential (a NEP) cooled 6 melts of about 100 atoms (starting temperature 1200 K) at 0.7 K/ps, under 0.3 GPa, and another, PET-MAD, annealed them. VASP, in r²SCAN+rVV10 without spin, then relaxed each glass's atoms and volume at 0 K. The melts were cooled under a load, which was chosen to bring six trial glasses near their measured densities. So fast a quench leaves more disorder than a real glass has, and the composition may really crystallise or unmix.", "cell": "Number 5 of 6. One cell's values scatter about the glass's.", "atoms_in_the_cell": {"Ge": 22, "Sb": 18, "Se": 60}, "structure": {"method": "A learned potential's quench, last relaxed in r²SCAN+rVV10 by our DFT code.", "cubic_cell_side_angstrom": 14.419, "positions_angstrom": {"Ge": [[6.64, 3.84, 5.53], [4.7, 1.44, 9.43], [9.94, 12.87, 10.88], [14.4, 6.59, 7.15], [12.59, 11.41, 5.51], [9.1, 4.71, 13.38], [13.12, 3.45, 6.55], [0.41, 5.37, 4.11], [11.09, 10.49, 12.86], [8.94, 10.21, 4.93], [1.38, 7.79, 1.72], [11.26, 3.87, 10.41], [4.91, 13.94, 2.23], [14.09, 4.22, 11.82], [2.09, 11.64, 1.75], [9.5, 2.62, 2.49], [4.78, 8.5, 9.98], [9.27, 9.76, 1.29], [12.03, 4.07, 3.84], [12.0, 8.27, 3.49], [0.22, 0.41, 4.68], [2.56, 9.31, 13.23]], "Sb": [[12.91, 12.8, 1.9], [2.47, 5.11, 13.48], [6.81, 2.68, 2.32], [6.61, 8.74, 13.28], [6.86, 7.64, 5.85], [5.1, 9.93, 2.55], [1.45, 0.08, 8.22], [7.72, 6.61, 10.16], [2.09, 1.25, 11.87], [9.77, 5.32, 6.89], [5.92, 1.93, 12.78], [13.63, 13.13, 10.99], [4.83, 5.48, 2.98], [7.75, 13.04, 8.73], [4.33, 0.5, 5.39], [12.48, 1.12, 0.96], [2.49, 9.3, 7.63], [12.75, 9.73, 8.99]], "Se": [[3.42, 1.19, 2.97], [10.49, 11.0, 6.54], [10.84, 4.3, 1.56], [0.74, 10.38, 0.31], [7.64, 5.22, 3.92], [9.04, 11.49, 2.95], [3.45, 10.44, 9.82], [7.0, 1.59, 4.8], [10.05, 0.5, 1.56], [12.29, 6.96, 6.3], [6.87, 10.28, 6.09], [4.74, 7.86, 4.26], [2.22, 5.3, 2.31], [3.98, 14.12, 10.86], [4.1, 12.34, 0.62], [0.93, 13.67, 2.11], [13.65, 1.01, 7.09], [6.68, 4.12, 13.99], [12.38, 5.81, 11.21], [2.39, 13.11, 6.28], [7.52, 8.13, 1.36], [1.01, 7.34, 13.61], [11.01, 3.29, 8.09], [11.49, 13.23, 12.67], [5.33, 3.35, 10.64], [12.91, 2.26, 11.07], [13.73, 10.02, 4.04], [0.34, 4.43, 8.03], [13.7, 2.24, 3.03], [10.26, 2.57, 4.76], [7.4, 4.26, 7.69], [6.36, 0.65, 7.91], [12.37, 13.58, 4.39], [5.57, 12.9, 4.25], [0.6, 8.03, 9.02], [6.79, 0.32, 1.07], [7.62, 13.2, 11.34], [10.16, 14.16, 8.94], [1.58, 7.12, 5.51], [2.91, 2.25, 8.08], [13.82, 11.65, 7.57], [9.91, 7.03, 8.86], [13.57, 6.67, 2.36], [14.08, 10.6, 11.09], [8.79, 11.04, 13.78], [8.74, 7.23, 12.49], [4.74, 7.11, 11.91], [4.08, 7.28, 8.07], [9.07, 7.91, 4.46], [7.03, 9.16, 9.86], [0.25, 3.81, 14.07], [0.88, 13.56, 12.92], [9.04, 3.62, 11.09], [1.8, 4.74, 10.96], [11.41, 8.92, 1.03], [4.31, 4.33, 5.25], [10.22, 10.57, 10.37], [2.73, 10.43, 3.63], [3.51, 2.0, 13.91], [4.22, 8.39, 0.6]]}}, "density": {"method": "The volume that VASP's r²SCAN+rVV10 gave after the learned potential's quench.", "known_error": "It was about 4% under the measured density in 32 chalcogenide glasses and films.", "g_per_cm3": 4.72}, "thermal_conductivity": {"method": "Calculated by the harmonic theory of Allen and Feldman, in r²SCAN+rVV10 without spin, by our plane-wave PAW DFT code. That relaxed the cell's atoms again at its volume, to 0.003 eV/Å, and found its force constants by perturbation theory, at 300 eV and Γ. They were interpolated to 4×4×4 wavevectors, with the long-ranged forces of the Born charges. A mode's diffusivity sums its couplings to the others by the heat flux, and we gave that sum's delta function a Gaussian's standard deviation of 0.38 meV, which is four spacings of the lower half of the modes. The modes have Bose–Einstein statistics, and the structure is frozen at every temperature. Anharmonicity, the long free paths of sound waves, any electrons' heat and a film's interfaces are left out.", "known_error": "It usually reads low, and it failed its check on changes. For about 35 chalcogenide glasses and films at room temperature, it gave a median of about 0.75 of the measured value, and 0.6 to 1.15 for eight in ten. Most bulk selenides read about 0.7, as did Ge₂Sb₂Te₅, the best-measured film, while one laboratory's films and two Te-rich glasses mostly read high. It followed the changes among bulk Ge–Ga–Se glasses, but among like tellurides it did worse than assuming none. Other temperatures are unchecked, and many such glasses soften or crystallise below 600 K.", "at_300_k_w_per_m_k": 0.161, "along_x_y_and_z_at_300_k_w_per_m_k": [0.195, 0.127, 0.162], "by_temperature_w_per_m_k": {"100 K": 0.144, "150 K": 0.154, "200 K": 0.158, "250 K": 0.16, "300 K": 0.161, "400 K": 0.163, "500 K": 0.163, "600 K": 0.163}}, "dielectric_response": {"method": "Perturbation theory in r²SCAN+rVV10 by our DFT code, on one shifted k-point, with the ions' part from the harmonic modes at Γ. One soft mode can dominate that part in a cell.", "known_error": "These weren't checked against measurements, and defect levels in a quenched cell's gap can inflate them. In 99 chalcogenide cells the electronic constant was a median 6% above that of a method in VASP, and the static one 9%.", "electronic_dielectric_constant": 8.98, "static_dielectric_constant": 18.8, "mean_born_charges_e": {"Ge": 2.49, "Sb": 2.96, "Se": -1.8}}, "run_times": ["r²SCAN+rVV10 relaxation, perturbation theory with a field and Allen–Feldman sums in our DFT code (100 atoms): 1,042 s on 16 vCPUs (AMD EPYC)."]}